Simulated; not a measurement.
{"property": "hyperfine couplings of a paramagnetic defect, as ESR and ENDOR would see them", "host": "wurtzite AlN", "formula": "AlN", "defect": "Ca on a site of Al", "symbol": "Ca_Al", "charge": 0, "spin_S": "1/2", "method": "Every coupling is calculated by DFT, and not measured, in the plane-wave PAW program VASP 6.6.1 (a patched build), with the tensors as in Szász, Hornos, Marsman and Gali (Phys. Rev. B 88, 075202). Each is under its method's name: the screened hybrid HSE06; DD-PBE0, an unscreened hybrid with a share of 1/ε∞ = 0.236 of exact exchange (with ε∞ from r²SCAN in our DFT code); the meta-GGA r²SCAN; or the GGA PBEsol. With less exact exchange a trapped carrier tends to spread further. The cell has 160 sites, on r²SCAN's lattice from our DFT code, with the Γ point alone, a cutoff of 400 eV and the PAW files Al_GW, Ca_sv_GW and N. The starting structure and the spin came from an earlier search over sites, shapes and spins, in r²SCAN and HSE06 in our DFT code. HSE06 relaxed it at that spin, aiming at forces under 0.05 eV/Å. Each method was then made self-consistent at that one structure and spin, from HSE06's orbitals. To show the one k-point's error, which is probably smaller in the hybrids, PBEsol was also run on a 2×2×2 Monkhorst–Pack mesh. The contact term includes VASP's perturbative term for the core's polarisation at N, which VASP finds with a GGA's potential in every method. It leaves out the frozen core's polarisation at Al and Ca. The calculation is scalar-relativistic, with no spin–orbit coupling, and so has no g shift and no orbital term. It has no vibrations either. Nuclear spins, moments and abundances are from EasySpin's table, after Stone (IAEA INDC(NDS)-0658 and 0650).", "lab_check": "For nuclei other than transition-metal guests' own, the method passed its check against 73 measured couplings of 45 centres: HSE06's median error in a coupling's size was 7%, with 65 within 30%. DD-PBE0's was 7%, r²SCAN's 10% and PBEsol's 19%. HSE06's median error in 16 measured quadrupole couplings' sizes was 8%, and 58 of 71 centres had the point group of their source's model. Signs weren't checked, and many of the measured values were read from abstracts or from others' tables. Another 8 measured centres have no finished calculation.", "known_error": "In tests in HSE06 on a few centres, the largest coupling of the atom with the most spin changed by up to 7% in a cell twice as large (5 centres, in SiC, AlN, Si₃N₄ and HfO₂), by up to 3% with a higher cutoff and finer grids (9 centres), and by under 1% when relaxed further (10). In the first two of those tests, weaker couplings changed by up to 11% and 6%. All of those were at the Γ point. For five more centres in smaller cells of InGaZnO₄, In₂O₃ and ZnO, three of them at a mean-value point, the higher cutoff and finer grids changed none by over 4%. In narrower gaps the spin reaches further, and the errors are larger: for Se⁺ in Si, in PBEsol, 512 sites on a mesh changed the nearest Si's coupling by about 20%, and a weaker one by over a factor of two. Each PAW file was tested on a few small radicals or free ions, against all-electron X2C in PySCF in the same functional, with the coupling's operator by our own code. Each isotope below has VASP's error in a for the worst test with s-like spin, and for the worst with pure p or d spin, whose a comes from polarisation alone, where there was such a test. Those errors are percentages of the all-electron HSE06 value, and a positive one lies on the side away from zero. With p or d spin, much of r²SCAN's and PBEsol's difference from HSE06 in a is this error in the core's treatment, so b and the atoms' spins compare the functionals more fairly. The field gradients weren't tested in that way. Quadrupole couplings of B, Zn, Ga, Ge and In may be somewhat off. Searching 61 defects again, with three times the random moves, found a lower state at 7 of their 183 stable charges (4%).", "definitions": "Couplings are for H = S·A·I, with the state's whole spin S, and include the sign of the isotope's magnetic moment. The isotropic part a is the contact term. The axial part b is half of the dipolar principal value of largest size, so an axial tensor has a + 2b along its axis and a − b across it. At g = 2, 28.0 MHz splits a line by 1 mT. Vzz is the electric field gradient's principal value of largest size, and η is |Vxx − Vyy|/|Vzz|. In the methods other than HSE06, b and Vzz are from the principal values whose axes lie nearest to HSE06's. An atom's spin is the net spin, in electrons, of all the space that is nearer to it than to any other atom, so a vacancy's is shared among its neighbours. The parts by angular momentum are those within its PAW sphere, which misses much of a diffuse orbital and can take in some of a neighbour's. Places are in Å from the defect's middle. They and the axes are in the Cartesian frame of the primitive cell below. A small v is a vacancy.", "notes": ["The quadrupole coupling of Al may be somewhat too small, through its PAW file."], "structure_in_HSE06": {"in_words": "One Ca lies on a 4-fold site of Al, with 5 N at 2.18 to 2.91 Å.", "atoms_as_element_x_y_z_spin": ["Ca 0.00 0.00 0.00 0.05", "N 1.85 0.99 -0.58 0.01", "N 0.08 -2.10 -0.58 0.01", "N -1.84 1.07 -0.64 0.75", "N 0.07 -0.04 2.23 0.00"]}, "spin_on_all_atoms_by_element": {"HSE06": {"Al": -0.01, "Ca": 0.05, "N": 0.96}, "DD-PBE0": {"Al": -0.01, "Ca": 0.05, "N": 0.96}, "r²SCAN": {"Al": -0.01, "Ca": 0.05, "N": 0.96}, "PBEsol": {"Al": 0.01, "Ca": 0.05, "N": 0.94}, "PBEsol on the mesh": {"Al": 0.02, "Ca": 0.05, "N": 0.94}}, "isotopes": {"⁴³Ca": {"I": "7/2", "γ/2π_MHz/T": -2.869, "Q_barn": -0.0408, "natural_abundance_percent": 0.135, "tests_on_radicals": {"with s-like spin": {"all_electron_a_in_HSE06_MHz": -299, "VASP's_error_percent": {"HSE06": 2, "r²SCAN": 3, "PBEsol": 3}}, "VASP's_error_in_b_in_HSE06_percent": -3}}, "¹⁴N": {"I": "1", "γ/2π_MHz/T": 3.078, "Q_barn": 0.02044, "natural_abundance_percent": 99.632, "tests_on_radicals": {"with s-like spin": {"all_electron_a_in_HSE06_MHz": 127, "VASP's_error_percent": {"HSE06": 2, "r²SCAN": 13, "PBEsol": 5}}, "with pure p spin": {"all_electron_a_in_HSE06_MHz": 26.2, "VASP's_error_percent": {"HSE06": 6, "r²SCAN": 67, "PBEsol": 22}}, "VASP's_error_in_b_in_HSE06_percent": 3}}, "²⁷Al": {"I": "5/2", "γ/2π_MHz/T": 11.103, "Q_barn": 0.1466, "natural_abundance_percent": 100.0, "tests_on_radicals": {"with s-like spin": {"all_electron_a_in_HSE06_MHz": 640, "VASP's_error_percent": {"HSE06": -1, "r²SCAN": -5, "PBEsol": 0}}, "with pure p spin": {"all_electron_a_in_HSE06_MHz": -118, "VASP's_error_percent": {"HSE06": 4, "r²SCAN": 11, "PBEsol": -4}}, "VASP's_error_in_b_in_HSE06_percent": 0}}}, "about_the_shells": "No symmetry was imposed on the runs. The approximate point group has those of the crystal's operations that keep the nearby atoms within 0.07 Å (0.2 Å in a flexible network, if its bonds match), and the main spins and their couplings within 15%, in HSE06 or on a mesh if one was run. Spins and tensors are averaged over it, since the supercell and its k-point often have less symmetry than the defect. Where they split like nuclei by more than that, the group found is too low. A shell is the nuclei of one element that lie about as far from the defect's middle and whose principal values match within about 5% of the largest, by symmetry or by chance. Its values are their mean, and its place, neighbours and axis are those of one of them. Only the defect's own atoms, those with the most spin and the most strongly coupled are given, and none that lies nearly as close to the defect's image in the next cell. The values are for one frozen structure, whose spin can be gathered on fewer atoms than ESR finds. A real centre that hops or tunnels between like distortions shows their average, and one on another of the host's sites may differ.", "approximate_point_group": "Cs", "shells": [{"nucleus": "⁴³Ca", "count": 1, "role": "the defect's own", "place_Å": "0.00 0.00 0.00", "from_the_nearest_atom_with_the_most_spin_Å": 2.22, "neighbours": "5 N at 2.18 to 2.91 Å", "spin_on_each_atom": {"HSE06": 0.047, "DD-PBE0": 0.047, "r²SCAN": 0.046, "PBEsol": 0.047, "PBEsol on the mesh": 0.046}, "spin_in_its_sphere_in_HSE06": {"s": 0.003, "p": 0.014, "d": 0.031}, "isotropic_a_MHz": {"PBEsol": 6.82, "PBEsol on the mesh": 3.57}, "axial_b_MHz": {"HSE06": -8.32, "DD-PBE0": -8.34, "r²SCAN": -8.49, "PBEsol": -8.49, "PBEsol on the mesh": -7.66}, "principal_values_in_HSE06_MHz": [-29.2, -4.33, -4.19], "axis_of_b_in_HSE06": "0.84 -0.49 0.24", "quadrupole_coupling_eQVzz/h_MHz": {"HSE06": -4.01, "DD-PBE0": -4.01, "r²SCAN": -3.75, "PBEsol": -3.55, "PBEsol on the mesh": -3.15}, "η_in_HSE06": 0.29}, {"nucleus": "¹⁴N", "count": 1, "role": "the one with the most spin in HSE06", "place_Å": "-1.84 1.07 -0.64", "neighbours": "3 Al at 1.90 to 1.94 Å and 1 Ca at 2.22 Å", "spin_on_each_atom": {"HSE06": 0.75, "DD-PBE0": 0.747, "r²SCAN": 0.678, "PBEsol": 0.53, "PBEsol on the mesh": 0.525}, "spin_in_its_sphere_in_HSE06": {"s": 0.018, "p": 0.492}, "isotropic_a_MHz": {"HSE06": 23.3, "DD-PBE0": 22.8, "r²SCAN": 41.3, "PBEsol": 14.6, "PBEsol on the mesh": 14.3}, "core's_part_of_a_in_HSE06_MHz": -35.4, "axial_b_MHz": {"HSE06": 35.6, "DD-PBE0": 35.5, "r²SCAN": 33.0, "PBEsol": 24.9, "PBEsol on the mesh": 24.6}, "principal_values_in_HSE06_MHz": [94.5, -12.3, -12.3], "axis_of_b_in_HSE06": "0.82 -0.48 0.31", "quadrupole_coupling_eQVzz/h_MHz": {"HSE06": 5.08, "DD-PBE0": 5.06, "r²SCAN": 4.46, "PBEsol": 3.15, "PBEsol on the mesh": 3.1}, "η_in_HSE06": 0.02}, {"nucleus": "²⁷Al", "count": 2, "place_Å": "-3.15 -0.08 0.13", "from_the_nearest_atom_with_the_most_spin_Å": 1.9, "neighbours": "4 N at 1.86 to 1.90 Å", "spin_on_each_atom": {"HSE06": -0.005, "DD-PBE0": -0.005, "r²SCAN": -0.006, "PBEsol": -0.002, "PBEsol on the mesh": -0.002}, "spin_in_its_sphere_in_HSE06": {"s": -0.003, "p": -0.006, "d": 0.003}, "isotropic_a_MHz": {"HSE06": -27.7, "DD-PBE0": -27.6, "r²SCAN": -25.8, "PBEsol": -18.9, "PBEsol on the mesh": -18.8}, "axial_b_MHz": {"HSE06": 0.84, "DD-PBE0": 0.84, "r²SCAN": 0.55, "PBEsol": 0.44, "PBEsol on the mesh": 0.45}, "principal_values_in_HSE06_MHz": [-29.0, -28.2, -26.1], "axis_of_b_in_HSE06": "0.68 0.62 -0.40", "quadrupole_coupling_eQVzz/h_MHz": {"HSE06": 6.27, "DD-PBE0": 6.26, "r²SCAN": 5.51, "PBEsol": 4.83, "PBEsol on the mesh": 4.78}, "η_in_HSE06": 0.69}, {"nucleus": "²⁷Al", "count": 1, "place_Å": "-1.53 0.89 -2.54", "from_the_nearest_atom_with_the_most_spin_Å": 1.94, "neighbours": "4 N at 1.86 to 1.94 Å", "spin_on_each_atom": {"HSE06": -0.001, "DD-PBE0": -0.001, "r²SCAN": -0.002, "PBEsol": 0.002, "PBEsol on the mesh": 0.001}, "spin_in_its_sphere_in_HSE06": {"s": -0.002, "p": -0.005, "d": 0.003}, "isotropic_a_MHz": {"HSE06": -21.6, "DD-PBE0": -21.4, "r²SCAN": -20.9, "PBEsol": -15.0, "PBEsol on the mesh": -14.8}, "axial_b_MHz": {"HSE06": 0.93, "DD-PBE0": 0.93, "r²SCAN": 0.69, "PBEsol": 0.62, "PBEsol on the mesh": 0.64}, "principal_values_in_HSE06_MHz": [-23.0, -22.1, -19.7], "axis_of_b_in_HSE06": "-0.36 0.21 0.91", "quadrupole_coupling_eQVzz/h_MHz": {"HSE06": 9.21, "DD-PBE0": 9.2, "r²SCAN": 8.43, "PBEsol": 7.67, "PBEsol on the mesh": 7.62}, "η_in_HSE06": 0.23}, {"nucleus": "¹⁴N", "count": 2, "place_Å": "-4.61 0.86 -0.51", "from_the_nearest_atom_with_the_most_spin_Å": 2.78, "neighbours": "4 Al at 1.86 to 1.90 Å", "spin_on_each_atom": {"HSE06": 0.057, "DD-PBE0": 0.057, "r²SCAN": 0.062, "PBEsol": 0.066, "PBEsol on the mesh": 0.064}, "spin_in_its_sphere_in_HSE06": {"s": 0.002, "p": 0.043}, "isotropic_a_MHz": {"HSE06": 3.71, "DD-PBE0": 3.6, "r²SCAN": 4.63, "PBEsol": 1.91, "PBEsol on the mesh": 2.02}, "core's_part_of_a_in_HSE06_MHz": -3.13, "axial_b_MHz": {"HSE06": 3.29, "DD-PBE0": 3.31, "r²SCAN": 3.56, "PBEsol": 3.56, "PBEsol on the mesh": 3.45}, "principal_values_in_HSE06_MHz": [10.3, 0.43, 0.41], "axis_of_b_in_HSE06": "1.00 0.07 -0.04", "quadrupole_coupling_eQVzz/h_MHz": {"HSE06": -0.08, "DD-PBE0": -0.08, "r²SCAN": -0.09, "PBEsol": -0.09, "PBEsol on the mesh": -0.08}}, {"nucleus": "²⁷Al", "count": 2, "place_Å": "-3.04 5.37 0.09", "from_the_nearest_atom_with_the_most_spin_Å": 4.53, "neighbours": "4 N at 1.87 to 1.90 Å", "spin_on_each_atom": {"HSE06": 0.005, "DD-PBE0": 0.005, "r²SCAN": 0.005, "PBEsol": 0.005, "PBEsol on the mesh": 0.005}, "spin_in_its_sphere_in_HSE06": {"p": 0.003, "d": 0.002}, "isotropic_a_MHz": {"HSE06": 2.38, "DD-PBE0": 2.56, "r²SCAN": 1.76, "PBEsol": -0.47, "PBEsol on the mesh": 0.72}, "axial_b_MHz": {"HSE06": 1.63, "DD-PBE0": 1.65, "r²SCAN": 1.73, "PBEsol": 1.79, "PBEsol on the mesh": 1.75}, "principal_values_in_HSE06_MHz": [5.65, 0.77, 0.73], "axis_of_b_in_HSE06": "-0.03 0.95 0.31", "quadrupole_coupling_eQVzz/h_MHz": {"HSE06": -2.7, "DD-PBE0": -2.7, "r²SCAN": -2.56, "PBEsol": -2.4, "PBEsol on the mesh": -2.37}, "η_in_HSE06": 0.53}, {"nucleus": "²⁷Al", "count": 1, "place_Å": "-4.60 2.66 0.09", "from_the_nearest_atom_with_the_most_spin_Å": 3.27, "neighbours": "4 N at 1.88 to 1.90 Å", "spin_on_each_atom": {"HSE06": -0.001, "DD-PBE0": -0.001, "r²SCAN": -0.001, "PBEsol": 0.0, "PBEsol on the mesh": 0.0}, "isotropic_a_MHz": {"HSE06": 0.47, "DD-PBE0": 0.54, "r²SCAN": -0.09, "PBEsol": -0.58, "PBEsol on the mesh": -0.58}, "axial_b_MHz": {"HSE06": 0.69, "DD-PBE0": 0.69, "r²SCAN": 0.66, "PBEsol": 0.51, "PBEsol on the mesh": 0.55}, "principal_values_in_HSE06_MHz": [1.84, -0.29, -0.13], "axis_of_b_in_HSE06": "0.81 -0.47 -0.36", "quadrupole_coupling_eQVzz/h_MHz": {"HSE06": 1.8, "DD-PBE0": 1.8, "r²SCAN": 1.77, "PBEsol": 1.73, "PBEsol on the mesh": 1.75}, "η_in_HSE06": 0.88}, {"nucleus": "²⁷Al", "count": 2, "place_Å": "-4.60 0.85 -2.41", "from_the_nearest_atom_with_the_most_spin_Å": 3.28, "neighbours": "4 N at 1.88 to 1.90 Å", "spin_on_each_atom": {"HSE06": -0.001, "DD-PBE0": -0.001, "r²SCAN": -0.001, "PBEsol": -0.001, "PBEsol on the mesh": -0.001}, "isotropic_a_MHz": {"HSE06": 0.33, "DD-PBE0": 0.37, "r²SCAN": 0.01, "PBEsol": -0.34, "PBEsol on the mesh": -0.6}, "axial_b_MHz": {"HSE06": 0.51, "DD-PBE0": 0.51, "r²SCAN": 0.47, "PBEsol": 0.38, "PBEsol on the mesh": 0.38}, "principal_values_in_HSE06_MHz": [1.34, -0.22, -0.14], "axis_of_b_in_HSE06": "0.84 0.02 0.54", "quadrupole_coupling_eQVzz/h_MHz": {"HSE06": 2.53, "DD-PBE0": 2.54, "r²SCAN": 2.47, "PBEsol": 2.4, "PBEsol on the mesh": 2.34}, "η_in_HSE06": 0.69}], "agreement_between_methods": {"about": "Each is against HSE06. The overlap is 1 − Σ|s − s′|/Σ(|s| + |s′|) over all atoms, and is 1 where their spins are the same. The counts and the mean are over the shells above that have a principal value of 5 MHz or more in HSE06, and the mean is of the changes' sizes, in the principal value whose axis lies nearest to that of HSE06's largest. DD-PBE0 has nearly HSE06's share of exact exchange in this host, so their agreement is little test.", "DD-PBE0": {"overlap_of_the_atoms'_spins": 1.0, "shells_with_the_same_sign_of_a": "6 of 6", "same_strongest_shell": true, "mean_change_in_the_largest_principal_value_percent": 1}, "r²SCAN": {"overlap_of_the_atoms'_spins": 0.93, "shells_with_the_same_sign_of_a": "6 of 6", "same_strongest_shell": true, "mean_change_in_the_largest_principal_value_percent": 13}, "PBEsol": {"overlap_of_the_atoms'_spins": 0.78, "shells_with_the_same_sign_of_a": "4 of 6", "same_strongest_shell": true, "mean_change_in_the_largest_principal_value_percent": 37}}, "host_crystal": {"space_group": "P6_3mc", "primitive_cell_Å": ["3.1071 0.0000 0.0000", "-1.5536 2.6908 0.0000", "0.0000 0.0000 4.9789"], "supercell_matrix": [[-4, 0, 0], [1, -2, 2], [2, 5, 0]], "nearest_image_Å": 12.4}, "run_times": ["a rough start in PBEsol or PBEsol+U, an HSE06 relaxation, and the couplings in HSE06 and then in the three other methods, and in PBEsol on a mesh, in VASP (160 atoms): 2,544 s on 16 vCPUs (AMD EPYC)."]}